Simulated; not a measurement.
{"formula": "Ta3Rh", "space_group": "Pm-3n", "property": "relaxed structure and formation energy", "method": {"name": "r²SCAN", "program": "dft", "known_error": "On alloys and other crystals with few anions or none in our tests, it missed measured formation enthalpies by 0.05 eV per atom and volumes by 1.5% on average. Its competing phases and elements may have used one too. Put on one zero, their energies agreed within 0.13 meV per atom in nine of ten, but about one magnetic run in fifty ended in another state."}, "notes": ["A learned potential took the relaxation's first steps, and DFT finished it. No distortion of lower symmetry was looked for, except any that an order of spins or orbitals brings, so the crystal may be unstable against one.", "The values with spin–orbit coupling rest on a further run, with no atom moved. All the others leave it out.", "The hull is built from a list of measured and predicted phases of these elements, in the same method. Most of those were relaxed by a learned potential and then loosely by DFT, which in a few left the potential's cell as it was.", "In our tests the cohesive energies of 22 transition metals missed by 0.4 eV per atom on average, and a compound carries its elements' errors in proportion.", "The states at the Fermi level are averaged over about 0.1 eV.", "The formation energy is relative to bcc Ta and fcc Rh."], "values": {"formation_energy_eV_per_atom": -0.364, "energy_above_hull_meV_per_atom": 0, "cohesive_energy_eV_per_atom": 7.69, "band_gap_eV": 0.0, "states_at_fermi_level_per_eV_per_atom": 0.37, "unenhanced_sommerfeld_coefficient_mJ_per_K2_per_mol_of_atoms": 0.87, "density_g_per_cm3": 15.81, "volume_Å3_per_atom": 16.96, "magnetic_order": "none", "formation_energy_with_spin_orbit_eV_per_atom": -0.366, "band_gap_with_spin_orbit_eV": 0.0, "states_at_fermi_level_with_spin_orbit_per_eV_per_atom": 0.38, "dimensions_of_bonding": 3, "is_polar": false, "nearest_neighbours_Å": {"Ta–Ta": 2.57, "Ta–Rh": 2.87}, "neighbours": {"Ta": "10 Ta (2 at 2.57 and 8 at 3.15 Å) and 4 Rh at 2.87 Å", "Rh": "12 Ta at 2.87 Å [icosahedron]"}, "lowest_mixture_of_other_formulas": [{"formula": "Ta5Rh", "space_group": "C2/m", "share_of_atoms": 0.833, "formation_energy_eV_per_atom": -0.247, "structure_is_from": "Alexandria"}, {"formula": "TaRh2", "space_group": "I4_1/amd", "share_of_atoms": 0.167, "formation_energy_eV_per_atom": -0.633, "structure_is_from": "our own calculations"}], "energy_above_that_mixture_meV_per_atom": -53}, "measured": ["Measured: band gap 0 eV (A15, a metal, no gap)."], "structure": {"cell": {"a": 5.138}, "sites": [["Ta", "6c", 0.25, 0, 0.5], ["Rh", "2a", 0, 0, 0]], "relaxed_in": "r²SCAN", "before_relaxation": {"source": "a calculated one, made by putting other elements into a structure from the Materials Project or the Crystallography Open Database and relaxing it with the learned potential PET-OMat", "space_group": "Pm-3n", "cell": {"a": 5.164}, "sites": [["Ta", "6c", 0.25, 0, 0.5], ["Rh", "2a", 0, 0, 0]]}}, "notes_on_the_results": {"notes": ["Learned potentials relaxed some other structures of this formula and put them higher, and DFT didn't calculate them. The nearest is in space group Fm-3m, and is estimated to lie about 135 meV per atom higher.", "The relaxed crystal is itself among the listed phases, one built by analogy with a form of Nb₃Rh.", "No lower state came from starting with parallel or opposed spins."]}, "run_times": {"relaxation_and_ground_state": ["The learned potential PET-MAD, first guess at the structure, which DFT may not use (8 atoms): 15 s on 4 vCPUs (AMD EPYC).", "r²SCAN single point, 9 runs: from 4 s (8 atoms, 256 k-points, light settings) to 27 s (16 atoms, 128 k-points, spin-polarised, light settings) on 4 vCPUs (AMD EPYC), summing to 89 s.", "r²SCAN relaxation (8 atoms, 250 k-points, 5 steps): 10 s on 4 vCPUs (AMD EPYC).", "r²SCAN single point with band energies (8 atoms, 500 k-points, bands at 78 k-points): 10 s on 4 vCPUs (AMD EPYC).", "r²SCAN single point with density of states (8 atoms, 128 k-points, 1,024-point k-mesh for the density of states): 8 s on 4 vCPUs (AMD EPYC).", "r²SCAN+SOC single point with density of states (8 atoms, 128 k-points, 1,024-point k-mesh for the density of states): 13 s on 16 vCPUs (AMD EPYC).", "Together these used 12 vCPU-minutes."]}}